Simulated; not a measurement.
{"material": "amorphous In₇₄Si₁₈Sn₈ oxide", "nominal_atomic_percent": {"In": 28.14, "O": 61.98, "Si": 6.84, "Sn": 3.04}, "how_its_cells_were_made": "The learned potential PET-MAD-S 1.6 cooled 6 melts of about 100 atoms (starting temperature 3200 to 3800 K) at 71 to 85 K/ps, with its pressure corrected to DFT's, to 45% of their starting temperature, and then to 300 K in a few ps. VASP, in r²SCAN+rVV10 without spin, then relaxed each glass's atoms and volume at 0 K. Springs kept the hot anions from pairing. So fast a quench leaves more disorder than a real glass has, and the composition may really crystallise or unmix.", "cell": "Number 6 of 6. One cell's values scatter about the glass's.", "atoms_in_the_cell": {"In": 28, "O": 62, "Si": 7, "Sn": 3}, "structure": {"method": "A learned potential's quench, last relaxed in r²SCAN+rVV10 by our DFT code.", "cubic_cell_side_angstrom": 10.954, "positions_angstrom": {"In": [[5.9, 10.5, 4.41], [9.76, 4.77, 5.69], [2.24, 6.85, 8.98], [10.06, 1.22, 8.15], [4.25, 8.85, 10.38], [10.53, 7.57, 4.2], [0.82, 2.65, 4.49], [3.78, 8.36, 2.86], [9.41, 8.36, 8.54], [5.84, 5.1, 5.08], [6.85, 9.92, 1.18], [4.93, 4.73, 10.72], [9.37, 0.7, 2.68], [6.22, 2.5, 2.71], [8.64, 4.36, 8.94], [3.43, 5.09, 2.78], [8.96, 4.08, 2.39], [7.12, 1.99, 10.54], [6.46, 6.73, 8.66], [9.0, 6.8, 0.55], [7.38, 7.78, 5.4], [2.85, 0.35, 8.69], [1.44, 3.26, 7.79], [7.49, 2.33, 5.95], [4.14, 8.99, 6.6], [6.61, 10.54, 8.29], [1.38, 10.5, 4.02], [1.1, 7.48, 1.01]], "O": [[4.94, 9.05, 1.34], [0.51, 8.24, 7.92], [7.3, 8.62, 8.9], [7.26, 7.83, 1.25], [4.55, 6.82, 9.66], [2.44, 1.18, 4.8], [2.35, 10.04, 7.13], [6.6, 0.0, 10.38], [10.78, 4.15, 9.05], [0.55, 6.0, 5.33], [8.83, 6.48, 9.34], [1.22, 8.72, 5.27], [2.4, 6.93, 2.55], [4.02, 9.5, 4.5], [6.12, 1.92, 8.44], [10.26, 9.74, 3.88], [10.29, 8.43, 10.8], [3.67, 1.83, 7.4], [5.84, 3.06, 0.74], [5.68, 1.41, 5.23], [9.03, 8.59, 6.47], [10.41, 7.04, 2.17], [8.22, 4.07, 6.89], [6.18, 6.96, 3.68], [6.24, 0.41, 2.56], [7.22, 3.73, 4.22], [5.08, 6.03, 1.56], [2.37, 3.71, 5.72], [2.47, 1.5, 1.47], [8.22, 0.54, 7.1], [10.84, 10.61, 6.61], [8.86, 6.42, 4.74], [1.79, 3.69, 2.86], [4.54, 9.89, 8.58], [8.26, 2.24, 1.73], [1.09, 5.82, 10.63], [7.68, 9.47, 4.19], [8.64, 1.13, 4.59], [5.16, 3.65, 6.59], [9.71, 10.42, 9.36], [9.73, 4.76, 0.45], [3.88, 5.96, 4.67], [10.77, 2.8, 6.48], [0.84, 3.19, 0.36], [2.18, 9.84, 2.13], [6.1, 9.57, 6.36], [7.64, 5.5, 1.81], [3.14, 7.31, 7.07], [2.26, 8.25, 10.46], [1.12, 1.48, 8.74], [6.67, 4.83, 9.5], [1.98, 5.2, 7.83], [4.57, 3.47, 3.71], [8.97, 10.39, 1.06], [8.82, 2.34, 9.46], [0.5, 10.85, 0.42], [6.24, 6.53, 6.57], [0.33, 1.15, 3.13], [3.25, 4.09, 0.91], [3.09, 10.76, 10.68], [4.05, 3.64, 9.15], [10.15, 3.81, 3.93]], "Si": [[10.12, 10.07, 10.9], [0.18, 4.48, 10.6], [2.05, 0.03, 0.94], [0.93, 9.32, 6.78], [2.08, 3.06, 1.39], [6.51, 6.62, 2.12], [4.86, 2.85, 8.03]], "Sn": [[3.91, 2.39, 5.34], [2.4, 5.8, 5.97], [9.08, 10.35, 5.5]]}}, "density": {"method": "The volume that VASP's r²SCAN+rVV10 gave after the learned potential's quench.", "known_error": "It was 4% from the measured density (root mean square) in 45 oxide glasses and dense films.", "g_per_cm3": 6.01}, "thermal_conductivity": {"method": "Calculated by the harmonic theory of Allen and Feldman, in r²SCAN+rVV10 without spin, by our plane-wave PAW DFT code. That relaxed the cell's atoms again at its volume, to 0.003 eV/Å, and found its force constants by perturbation theory, at 500 eV and Γ. They were interpolated to 4×4×4 wavevectors, with the long-ranged forces of the Born charges. A mode's diffusivity sums its couplings to the others by the heat flux, and we gave that sum's delta function a Gaussian's standard deviation of 1 meV, which is four spacings of the lower half of the modes. The modes have Bose–Einstein statistics, and the structure is frozen at every temperature. Anharmonicity, the long free paths of sound waves, any electrons' heat and a film's interfaces are left out.", "known_error": "It usually reads low, and it failed its check on films. For about 55 bulk oxide glasses at room temperature, it gave a median 0.8 of the measured value, and 0.65 to 1.1 for eight in ten. About a quarter of those were measured as diffusivities, which we multiplied by our own heat capacities. For 19 oxide and nitride films the median was 0.8 too, but that range was 0.5 to 1.6, and it predicted the changes between one laboratory's films no better than assuming none. In–Zn and In–Ga–Zn oxides read 0.45 to 0.75, and no oxide of Hf or Zr could be checked. Other temperatures are nearly unchecked, and the cold values can be much lower still, as Si₃N₄'s was at 100 K.", "at_300_k_w_per_m_k": 0.69, "along_x_y_and_z_at_300_k_w_per_m_k": [0.701, 0.703, 0.665], "by_temperature_w_per_m_k": {"100 K": 0.415, "150 K": 0.529, "200 K": 0.604, "250 K": 0.654, "300 K": 0.69, "400 K": 0.733, "500 K": 0.757, "600 K": 0.771}}, "dielectric_response": {"method": "Perturbation theory in r²SCAN+rVV10 by our DFT code, on a shifted 2×2×2 mesh, with the ions' part from the harmonic modes at Γ. One soft mode can dominate that part in a cell.", "known_error": "These weren't themselves checked against measurements. In 356 oxide cells both constants were a median 2% above those of a method in VASP, whose static constant erred by about 25% against measured oxides. That one was 1.6 to 1.8 times too high for five of nine films with much La or Zr, and only 0.4 to 0.6 of the four highest measured constants, those of Nb₂O₅, SrTa₂O₆, LaLuO₃ and a bismuth borate.", "electronic_dielectric_constant": 3.95, "static_dielectric_constant": 15.6, "mean_born_charges_e": {"In": 3.25, "O": -2.03, "Si": 3.32, "Sn": 3.84}}, "run_times": ["r²SCAN+rVV10 relaxation, perturbation theory with a field and Allen–Feldman sums in our DFT code (100 atoms): 683 s on 16 vCPUs (AMD EPYC)."]}